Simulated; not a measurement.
{"formula": "LuRuB2", "space_group": "Pnma", "property": "relaxed structure and formation energy", "method": {"name": "r²SCAN", "program": "dft", "known_error": "On alloys and other crystals with few anions or none in our tests, it missed measured formation enthalpies by 0.05 eV per atom and volumes by 1.5% on average. Its competing phases and elements may have used one too. Put on one zero, their energies agreed within 0.13 meV per atom in nine of ten, but about one magnetic run in fifty ended in another state."}, "notes": ["A learned potential took the relaxation's first steps, and DFT finished it. No distortion of lower symmetry was looked for, except any that an order of spins or orbitals brings, so the crystal may be unstable against one.", "The hull is built from a list of measured and predicted phases of these elements, in the same method. Most of those were relaxed by a learned potential and then loosely by DFT, which in a few left the potential's cell as it was.", "In our tests the cohesive energies of 22 transition metals missed by 0.4 eV per atom on average, and a compound carries its elements' errors in proportion.", "The states at the Fermi level are averaged over about 0.1 eV.", "The formation energy is relative to hcp Lu (ferromagnetic in r²SCAN, unlike the real metal; the moments lower it by about 25 meV per atom), hcp Ru and α-rhombohedral B.", "Our list of phases has no other structure of this formula, so none was compared."], "values": {"formation_energy_eV_per_atom": -0.71, "energy_above_hull_meV_per_atom": 0, "cohesive_energy_eV_per_atom": 6.46, "band_gap_eV": 0.0, "states_at_fermi_level_per_eV_per_atom": 0.58, "unenhanced_sommerfeld_coefficient_mJ_per_K2_per_mol_of_atoms": 1.36, "density_g_per_cm3": 10.42, "volume_Å3_per_atom": 11.86, "magnetic_order": "none", "dimensions_of_bonding": 3, "is_polar": false, "nearest_neighbours_Å": {"B–B": 1.75, "Ru–B": 2.22, "Lu–B": 2.56}, "neighbours": {"Lu": "8 B at 2.56 to 2.90 Å, 7 Ru at 2.89 to 3.37 Å and 4 Lu (2 at 3.08 and 2 at 3.35 Å)", "Ru": "6 B (2 at 2.22, 2 at 2.23 and 2 at 2.24 Å), 7 Lu at 2.89 to 3.37 Å and 2 Ru at 3.02 Å", "B": "2 B at 1.75 and 1.86 Å (118° apart), 3 Ru (1 at 2.22, 1 at 2.23 and 1 at 2.24 Å) and 4 Lu at 2.56 to 2.90 Å"}, "lowest_mixture_of_other_formulas": [{"formula": "Lu2RuB6", "space_group": "Pbam", "share_of_atoms": 0.579, "formation_energy_eV_per_atom": -0.795, "structure_is_from": "the Materials Project"}, {"formula": "Lu2Ru5B4", "space_group": "Pbam", "share_of_atoms": 0.314, "formation_energy_eV_per_atom": -0.592, "structure_is_by_analogy": true}, {"formula": "Lu3Ru2", "space_group": "I4/mmm", "share_of_atoms": 0.107, "formation_energy_eV_per_atom": -0.476, "structure_is_by_analogy": true}], "energy_above_that_mixture_meV_per_atom": -13}, "measured": ["Measured at an unlisted temperature: a = 5.809 Å, b = 5.229 Å and c = 6.284 Å (Shelton et al., Materials Research Bulletin, 1980; COD 1510751). The relaxed volume is 0.6% smaller. In the measured cell, the relaxed fractional coordinates put every atom within 0.04 Å of its measured place.", "The measured Debye temperature is 487 K, from the low-temperature heat capacity (Shelton and Horng, Physical Review B, 1986).", "The measured superconducting critical temperature is about 9.8 K, by magnetic susceptibility, on a polycrystal (Barker et al., arXiv:1508.00486, 2015).", "The measured Sommerfeld coefficient is 7.05 mJ/K² per mole of formula units, at a low temperature, from the heat capacity (Shelton and Horng, Physical Review B, 1986).", "Measured: Sommerfeld coefficient 1.76 mJ/(K² mol of atoms) (at a low temperature, from the heat capacity).", "Measured: band gap 0 eV (orthorhombic LuRuB2 type, a metal, no gap).", "Measured: volume 11.93 Å³/atom (diffraction)."], "structure": {"cell": {"a": 5.788, "b": 5.237, "c": 6.26}, "sites": [["Lu", "4c", 0.0107, 0.25, 0.1665], ["Ru", "4c", 0.1806, 0.25, 0.6808], ["B", "8d", 0.1363, 0.583, 0.4633]], "relaxed_in": "r²SCAN", "before_relaxation": {"source": "a measured one from the Crystallography Open Database", "space_group": "Pnma", "cell": {"a": 5.809, "b": 5.229, "c": 6.284}, "sites": [["Lu", "4c", 0.0105, 0.25, 0.1648], ["Ru", "4c", 0.1816, 0.25, 0.6824], ["B", "8d", 0.142, 0.584, 0.464]]}}, "notes_on_the_results": {"notes": ["The relaxed crystal is itself among the listed phases, one from the Materials Project, and the Materials Project or the COD lists a sample in its space group.", "No lower state came from starting with parallel or opposed spins."]}, "run_times": {"relaxation_and_ground_state": ["r²SCAN single point, 8 runs (16 atoms): from 16 s (160 k-points, light settings) to 48 s (160 k-points, spin-polarised, light settings) on 4 vCPUs (AMD EPYC), summing to 3.9 min.", "r²SCAN single point, 4 runs: from 13 s (16 atoms, 490 k-points) to 24 s (32 atoms, 90 k-points, spin-polarised, light settings) on 16 vCPUs (AMD EPYC), summing to 71 s.", "r²SCAN relaxation (16 atoms, 200 k-points, 7 steps): 13 s on 16 vCPUs (AMD EPYC).", "r²SCAN single point with band energies (16 atoms, 240 k-points, bands at 215 k-points): 14 s on 16 vCPUs (AMD EPYC).", "Together these used 42 vCPU-minutes."]}}